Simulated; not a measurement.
{"formula": "KBO2", "space_group": "R-3c", "property": "band gap", "method": {"name": "HSE06, without phonons or spin–orbit coupling, but for the values that name the coupling", "program": "dft"}, "values": {"band_gap_eV": 5.98, "gap_type": "direct", "valence_top_at": "Γ", "conduction_bottom_at": "Γ", "least_direct_gap_eV": 5.98, "band_gap_with_spin_orbit_eV": 5.98}, "structure": {"cell": {"a": 12.755, "c": 7.241}, "sites": [["K", "18e", 0.4391, 0, 0.25], ["B", "18e", 0.1132, 0, 0.25], ["O", "18e", 0.2163, 0, 0.25], ["O", "18e", 0.8917, 0, 0.25]], "relaxed_in": "r²SCAN", "starting_structure": "a measured one from the Crystallography Open Database"}, "ground_state": {"method": "r²SCAN", "program": "dft", "energy_above_hull_meV_per_atom": 0, "band_gap_eV": 4.8, "magnetic_order": "none"}, "notes_on_the_results": {"notes": ["Spin–orbit coupling doesn't change the gap in r²SCAN on this structure, and so is taken not to change HSE06's."], "on_the_method": {"known_error": "In our tests on crystals other than halides to which it gave 4 to 6 eV, HSE06 missed 14 measured band gaps by 0.4 eV on average, nearly always too narrow, and 28 edges of absorption by as much, either way."}}, "run_times": {"this_property": ["HSE06 single point with band energies (24 atoms, 3×3×3 k-mesh, bands at 4 k-points): 21 s on 16 vCPUs (AMD EPYC).", "r²SCAN+SOC single point with band energies (24 atoms, 28 k-points, with a search for the band edges over many further k-points): 21 s on 16 vCPUs (AMD EPYC).", "Together these used 11 vCPU-minutes.", "Of these, the runs added for a study of the band edges with spin–orbit coupling (methods run: r²SCAN+SOC) used 5.6 vCPU-minutes.", "A calculation may also rest on runs that weren't added for it."]}}